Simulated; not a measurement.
{"formula": "Na2Mg(CO3)2", "space_group": "R-3", "property": "relaxed structure and ground state", "method": {"name": "optB88-vdW", "program": "VASP 6.6.1", "in_general": "The crystal is relaxed with density functional theory in VASP, a plane-wave PAW code, using optB88-vdW, a nonlocal van der Waals functional, with spin. DFT starts from a learned potential's guess (PET-MAD or PET-OMat) where that lies near the starting structure, and from the starting structure too where the guess goes far. A few collinear magnetic orders are tried wherever a moment survives, and the relaxation keeps the starting symmetry unless such an order lowers it. All this is at 0 K, for perfectly ordered crystals, without zero-point energy, spin–orbit coupling or a Hubbard U. VASP gives the energies, forces and stresses, and our own optimiser moves the atoms and the cell, with the stress corrected for the finite cutoff."}, "values": {"volume_Å3_per_atom": 10.49, "density_g_per_cm3": 2.74, "formation_energy_eV_per_atom": -2.064, "band_gap_eV": 4.53, "least_direct_gap_eV": 4.68, "magnetic_order": "none"}, "structure": {"cell": {"a": 4.952, "c": 16.307}, "sites": [["Na", "6c", 0, 0, 0.1977], ["Mg", "3a", 0, 0, 0], ["C", "6c", 0, 0, 0.4095], ["O", "18f", 0.0432, 0.448, 0.2558]], "relaxed_in": "optB88-vdW", "starting_structure": "a measured one from the Crystallography Open Database", "before_relaxation": {"space_group": "R-3", "cell": {"a": 4.942, "c": 16.406}, "sites": [["Na", "6c", 0, 0, 0.196], ["Mg", "3a", 0, 0, 0], ["C", "6c", 0, 0, 0.41], ["O", "18f", 0.0403, 0.4657, 0.2567]]}}, "measured": ["Measured at an unlisted temperature: a = 4.942 Å and c = 16.406 Å (American Mineralogist 58, 211, 1973; COD 9000298). The relaxed volume is 0.2% smaller. In the measured cell, the relaxed fractional coordinates put every atom within 0.10 Å of its measured place."], "notes_on_the_results": {"notes": ["Relaxed Na₂Mg(CO₃)₂: space group R-3, 11 atoms in the primitive cell, 10.49 Å³ per atom, 2.74 g/cm³", "Neighbours: Na has 6 O (3 at 2.32 and 3 at 2.57 Å) [3 more O at 3.00 Å]. Mg has 6 O at 2.08 Å [MgO₆ octahedron, angles 87 to 93°]. C has 3 O at 1.30 Å. O has 1 C at 1.30 Å, 1 Mg at 2.08 Å and 2 Na at 2.32 and 2.57 Å. The shortest Na–Na distance is 3.03 Å and Na–Mg 3.22 Å.", "Formation energy: −2.064 eV per atom, from bcc Na (space group Im-3m), hcp Mg (space group P6_3/mmc), graphite (space group P6_3/mmc) and O₂ molecules.", "Magnetism: no moments survive from a start with parallel spins.", "Band gap (optB88-vdW): 4.53 eV, indirect, from the zone-boundary point k = (0.5, 0, 0.5) to Γ. The least direct gap is 4.68 eV, at Γ. Here k is in the reciprocal axes of the conventional cell."]}, "run_times": {"this_calculation": ["VASP, optB88-vdW single point, 2 runs (11 atoms): 30 s (50 k-points, spin-polarised, light settings) and 42 s (196 k-points) on 16 vCPUs (AMD EPYC).", "The learned potential PET-OMat, finite-difference Hessian to precondition DFT's relaxation (11 atoms): 8 s on 4 vCPUs (Intel Xeon).", "VASP, optB88-vdW relaxation (11 atoms, 50 k-points, 4 steps): 50 s on 16 vCPUs (AMD EPYC).", "VASP, optB88-vdW single point with band energies (11 atoms, 81 k-points, bands at 170 k-points): 79 s on 16 vCPUs (AMD EPYC).", "Together these used 54 vCPU-minutes."]}}